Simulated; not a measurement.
{"formula": "Ba3SbO6", "space_group": "P2_1/c", "property": "relaxed structure and formation energy", "method": {"name": "r²SCAN", "program": "dft", "known_error": "On oxides and halides in our tests, it missed measured formation enthalpies by 0.07 eV per atom and volumes by 1% on average. Its competing phases and elements may have used any of our builds. Put on one zero, their energies agreed within 0.13 meV per atom in nine of ten, but about one magnetic run in fifty ended in another state."}, "notes": ["A learned potential took the relaxation's first steps, and DFT finished it. No distortion of lower symmetry was looked for, except any that an order of spins or orbitals brings, so the crystal may be unstable against one.", "The values with spin–orbit coupling rest on a further run, with no atom moved and the spins started along c. All the others leave it out.", "The hull is built from a list of measured and predicted phases of these elements, in the same method. Most of those were relaxed by a learned potential and then loosely by DFT, which in a few left the potential's cell as it was.", "The states at the Fermi level are averaged over about 0.1 eV.", "A label such as Ba1 counts that element's sites, in the structure's order.", "The formation energy is relative to bcc Ba, rhombohedral Sb and O₂ molecules.", "Our list of phases has no other structure of this formula, so none was compared.", "r²SCAN can give a metal moments that are too large, or that the real one lacks, and can choose the wrong order."], "caution": "Some of these results are doubtful; see the notes after them.", "structure": {"cell": {"a": 6.218, "b": 6.374, "c": 10.77, "beta": 124.87}, "sites": [["Ba", "2a", 0, 0, 0], ["Ba", "4e", 0.2614, 0.0395, 0.7475], ["Sb", "2d", 0.5, 0, 0.5], ["O", "4e", 0.1936, 0.0416, 0.2863], ["O", "4e", 0.2851, 0.6802, 0.0405], ["O", "4e", 0.3858, 0.2481, 0.0593]], "relaxed_in": "r²SCAN", "before_relaxation": {"source": "a calculated one from the Alexandria database", "space_group": "P2_1/c", "cell": {"a": 6.302, "b": 6.446, "c": 10.911, "beta": 124.78}, "sites": [["Ba", "2a", 0, 0, 0], ["Ba", "4e", 0.2627, 0.0399, 0.7484], ["Sb", "2d", 0.5, 0, 0.5], ["O", "4e", 0.1918, 0.0413, 0.2867], ["O", "4e", 0.2891, 0.682, 0.043], ["O", "4e", 0.3861, 0.2483, 0.0605]]}}, "values": {"formation_energy_eV_per_atom": -2.399, "energy_above_hull_meV_per_atom": 72, "cohesive_energy_eV_per_atom": 4.97, "band_gap_eV": 0.0, "states_at_fermi_level_per_eV_per_atom": 0.34, "unenhanced_sommerfeld_coefficient_mJ_per_K2_per_mol_of_atoms": 0.8, "density_g_per_cm3": 5.97, "volume_Å3_per_atom": 17.51, "magnetic_order": "ferromagnetic", "kind_of_order_is_decided_in_this_method": false, "net_moment_μB_per_formula_unit": 1.0, "formation_energy_with_spin_orbit_eV_per_atom": -2.396, "band_gap_with_spin_orbit_eV": 0.0, "states_at_fermi_level_with_spin_orbit_per_eV_per_atom": 0.34, "dimensions_of_bonding": 3, "is_polar": false, "nearest_neighbours_Å": {"Sb–O": 1.99, "Ba–O": 2.57}, "neighbours": {"Ba1": "6 O (2 at 2.57, 2 at 2.60 and 2 at 2.63 Å) [BaO₆ octahedron, angles 85 to 95°]", "Ba2": "8 O at 2.69 to 3.27 Å [1 more O at 3.65 Å]", "Sb": "6 O (2 at 1.99 and 4 at 2.00 Å) [SbO₆ octahedron]", "O1": "1 Sb at 2.00 Å and 3 Ba (1 at 2.60, 1 at 2.69 and 1 at 2.77 Å)", "O2": "1 Sb at 1.99 Å and 4 Ba at 2.57 to 3.15 Å", "O3": "1 Sb at 2.00 Å and 4 Ba (3 at 2.63 to 2.89 and 1 at 3.27 Å)"}, "shortest_distances_of_other_pairs_Å": {"Ba–Ba": 3.66, "Ba–Sb": 3.69}, "lowest_mixture_of_other_formulas": [{"formula": "Ba5Sb2O9(O2)", "space_group": "C2/c", "share_of_atoms": 0.9, "formation_energy_eV_per_atom": -2.439, "structure_is_by_analogy": true}, {"formula": "BaO", "space_group": "Fm-3m", "share_of_atoms": 0.1, "formation_energy_eV_per_atom": -2.759, "structure_is_from": "the Materials Project"}], "energy_above_that_mixture_meV_per_atom": 72}, "notes_on_the_results": {"notes": ["Through its 6 O, Ba1 shares faces with 2 Ba, edges with 4 Ba, and corners with 2 Ba (Ba–O–Ba 101°) and 6 Sb. Through its 8 O, Ba2 shares faces with 1 Ba and 1 Sb, edges with 6 Ba and 2 Sb, and corners with 7 Ba and 1 Sb. Through its 6 O, Sb shares faces with 2 Ba, edges with 4 Ba, and corners with 8 Ba.", "The relaxed crystal is itself among the listed phases, one from Alexandria.", "The magnetic order is undecided, since the lowest states are too close to rank with confidence.", "The crystal's carriers and moments are those of holes in its anions' p bands. A functional without exact exchange spreads such holes too far, and so can a hybrid on the same symmetric structure. A real crystal would probably trap them, on single anions or in bonds between two, and not be a magnetic metal."]}, "run_times": {"relaxation_and_ground_state": ["The learned potential PET-MAD, first guess at the structure, which DFT may not use (20 atoms): 15 s on 4 vCPUs (AMD EPYC).", "r²SCAN single point, 2 runs (20 atoms): 12 s (60 k-points, light settings) and 25 s (36 k-points, spin-polarised) on 4 vCPUs (AMD EPYC).", "r²SCAN single point, 56 runs (spin-polarised): from 9 s (20 atoms, 64 k-points, light settings) to 59 s (20 atoms, 240 k-points) on 16 vCPUs (AMD EPYC), summing to 22 min.", "r²SCAN relaxation, 2 runs (20 atoms, spin-polarised): 31 s (120 k-points, 5 steps) and 64 s (240 k-points, 4 steps) on 16 vCPUs (AMD EPYC).", "r²SCAN single point with band energies, 3 runs (20 atoms, 240 k-points, spin-polarised): from 24 s (bands at 20 k-points) to 61 s (bands at 209 k-points) on 16 vCPUs (AMD EPYC), summing to 2.3 min.", "r²SCAN single point with density of states (20 atoms, 60 k-points, 480-point k-mesh for the density of states, spin-polarised): 35 s on 16 vCPUs (AMD EPYC).", "r²SCAN+SOC single point with density of states (20 atoms, 60 k-points, 480-point k-mesh for the density of states): 7.2 min on 16 vCPUs (AMD EPYC).", "Together these used 9.0 vCPU-hours."]}}